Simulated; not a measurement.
{"formula": "HgCd3Se4", "space_group": "P-43m", "property": "band gap", "method": {"name": "HSE06, without phonons or spin–orbit coupling, but for the values that name the coupling", "program": "dft", "known_error": "In our tests on 150 semiconductors to which it gave 1 to 4 eV, HSE06 missed the measured gap by 0.3 eV on average, and was up to about 1 eV too narrow in ionic ones."}, "notes": ["The change that spin–orbit coupling makes to the gap is from HSE06 made self-consistent with it.", "In our tests on 16 gaps under 4 eV, HSE06 with the coupling was 0.2 eV narrower than measured on average, and it can be 1 eV narrower in an ionic crystal."], "structure": {"cell": {"a": 6.113}, "sites": [["Hg", "1a", 0, 0, 0], ["Cd", "3c", 0, 0.5, 0.5], ["Se", "4e", 0.2516, 0.2516, 0.2516]], "relaxed_in": "r²SCAN+rVV10", "starting_structure": "a calculated one from the Alexandria database"}, "values": {"band_gap_eV": 1.06, "gap_type": "direct", "valence_top_at": "Γ", "conduction_bottom_at": "Γ", "least_direct_gap_eV": 1.06, "band_gap_with_spin_orbit_eV": 0.93, "least_direct_gap_with_spin_orbit_eV": 0.93}, "ground_state": {"method": "r²SCAN+rVV10", "program": "dft", "energy_above_hull_meV_per_atom": 9, "band_gap_eV": 0.56, "band_gap_with_spin_orbit_eV": 0.45, "magnetic_order": "none"}, "run_times": {"this_property": ["HSE06 single point (8 atoms, 5×5×5 k-mesh): 24 s on 16 vCPUs (AMD EPYC).", "HSE06 single point with band energies (8 atoms, 3×3×3 k-mesh, bands at 1 k-point): 19 s on 16 vCPUs (AMD EPYC).", "HSE06+SOC single point with band energies (8 atoms, 3×3×3 k-mesh, bands at 1 k-point): 86 s on 16 vCPUs (AMD EPYC).", "Together these used 34 vCPU-minutes."]}}